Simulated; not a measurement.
{"formula": "TiTe3O8", "space_group": "Ia-3", "property": "lattice thermal conductivity", "of": {"temperature_K": 600}, "method": {"name": "the phonons' Boltzmann equation with three-phonon, four-phonon and isotope scattering, and wave-like tunnelling between branches, on forces from r²SCAN", "program": "The DFT code, phono3py 4.13 and FourPhonon 1.3, with our own scripts for the force constants", "known_error": "In our tests near 300 K, some in PBEsol, crystals that were too anharmonic for this method or had imaginary modes came out at 0.3 to 4 times the measured value."}, "notes": ["Wavevectors q are in the reciprocal axes of the conventional cell.", "The values leave out spin–orbit coupling.", "The remaining notes are on the crystal's structure and ground state.", "In a wide-gap oxide of Ti, V, Nb, Ta, Mo or W, the gap in r²SCAN is typically 0 to 15% below the measured edge of absorption, by our tests."], "caution": "Some of these results are doubtful; see the notes after them.", "values": {"conductivity_W_per_m_K": null}, "structure": {"cell": {"a": 11.061}, "sites": [["Ti", "8a", 0, 0, 0], ["Te", "24d", 0.2071, 0, 0.25], ["O", "16c", 0.1721, 0.1721, 0.1721], ["O", "48e", 0.061, 0.1334, 0.599]], "relaxed_in": "r²SCAN", "starting_structure": "a measured one from the Crystallography Open Database"}, "ground_state": {"method": "r²SCAN", "program": "dft", "energy_above_hull_meV_per_atom": 0, "magnetic_order": "none"}, "notes_on_the_results": {"notes": ["The conductivity isn't settled, since at 600 K the calculated widths of its phonons are on average 15.3% of their frequencies, counting none as over 100%, and we trust this perturbation theory only up to 8%. Without four-phonon scattering, whose calculated rates are unsure once they are so high, the mean width would be 9.4%. The fitted force constants give no imaginary phonon.", "The solution itself came to 1.20 W/(m K), as a mean over directions. That and the figures below may be far off, and count as no values. In our tests, crystals that were too anharmonic mostly came out at 0.4 to 0.9 times their measured conductivities, but CuI at 4 times. The force constants were fitted to the forces in 30 randomly displaced supercells, with Born charges found by perturbation theory with r²SCAN.", "The heat capacity is 2.72 MJ/(m³ K). In displacements as large as classical thermal motion's, the cubic forces are 20% of the harmonic ones. The strongest bonds set that figure, which says little of a loosely held atom. Over all the modes, most of which carry little heat, the phonons' widths are on average 15.3% of their frequencies, and would be 9.4% without four-phonon scattering. Four-phonon collisions make 25% of the scattering of those that carry the heat.", "Half of the heat is carried by phonons below 50 cm⁻¹, and nine tenths below 413, in a spectrum that reaches 860 and whose widest gap runs from 797 to 842. Half is carried by free paths of over 1.4 nm, in modes that hold 0.57% of the heat capacity. Half is carried by phonons that are faster than 2.0 km/s, and half by those that live longer than 0.83 ps. These medians follow whichever modes still carry the heat, so more scattering can raise them.", "By frequency, in steps of 100 cm⁻¹ from zero, the shares of the heat are 62, 14, 8, 5, 5 and 2%, with 4% above 600. By branch, counted from the lowest at each wavevector, the first 6 carry 26, 19, 3, 0, 5 and 0%, and the other 138 together 46%.", "These are the 8 modes with the largest shares of the heat on this mesh of 125 wavevectors, each with its number of equivalent wavevectors, its frequency, speed and lifetime, and their joint share: branch 1 at q = (1/5, 1/5, 0), ×12, 23 cm⁻¹, 2.7 km/s, 7.4 ps, 22.9%; branch 2 at q = (1/5, 1/5, 0), ×12, 25 cm⁻¹, 2.7 km/s, 4.4 ps, 14.2%; branch 2 at q = (2/5, 1/5, 1/5), ×24, 39 cm⁻¹, 2.0 km/s, 1.4 ps, 3.6%; branch 5 at q = (2/5, 0, 0), ×6, 50 cm⁻¹, 3.4 km/s, 1.6 ps, 3.4%; branch 3 at q = (1/5, 1/5, 0), ×12, 33 cm⁻¹, 2.9 km/s, 0.83 ps, 2.9%; branch 5 at q = (2/5, 1/5, 1/5), ×24, 55 cm⁻¹, 2.0 km/s, 0.63 ps, 1.7%; branch 1 at q = (2/5, 1/5, 1/5), ×24, 36 cm⁻¹, 1.6 km/s, 0.89 ps, 1.5%; branch 1 at q = (2/5, 0, 0), ×6, 29 cm⁻¹, 2.0 km/s, 1.7 ps, 1.2%. The modes nearest Γ also stand for the longer waves that the mesh misses, so their shares, and those of the lowest frequencies, depend on the mesh. The four-phonon rates are sampled at random, so the lifetime and share of a mode that is scattered mostly that way can be far off.", "It would be 10% higher without four-phonon scattering, 2% higher with one isotope of each element, and the same by relaxation times. Tunnelling between modes gives 80% of it, or 0.96 W/(m K), which is left out of the shares of the heat above. Our own correction for the longest sound waves, which phono3py's mesh samples poorly, gives 4% of the conductivity. In grains of 100 nm, whose walls scatter every phonon, it is 1.18 W/(m K), or 98% as much. Of the heat in those grains, tunnelling aside, half is carried below 56 cm⁻¹ and nine tenths below 422, and the lowest three branches carry 44%. Tunnelling isn't calculated again for the mean values without four-phonon scattering, with one isotope of each element and in grains, but is held at 0.96 W/(m K).", "By the fitted force constants, the lowest optical mode at Γ is 45 cm⁻¹, with 92% of its kinetic energy on Te; and the lowest mode of the waves that double the cell, at H, is 40 cm⁻¹, with 91% of its kinetic energy on Te. Under 40 cm⁻¹ the fit can be off by tens of cm⁻¹, and can hide a weak instability.", "At 600 K its phonons are strongly damped. Heat then also shifts their frequencies, which is left out, and can change the value by a third or more.", "A separate calculation of its harmonic spectrum, by frozen waves, found no imaginary mode at its own wavevectors."]}, "run_times": {"this_property": ["Drawing of randomly displaced supercells: 3 s on 4 vCPUs (Intel Xeon).", "r²SCAN single point, 34 runs: from 25 s (192 atoms, 2 k-points) to 1.9 min (240 atoms, 2 k-points) on 16 vCPUs, summing to 30 min.", "r²SCAN DFPT permittivity and Born charges with their ground state (48 atoms, 3×3×3 k-mesh, further k-points of its own for the field's response): 40 s on 16 vCPUs (AMD EPYC).", "phono3py and FourPhonon, phonon Boltzmann transport with three-phonon scattering and randomly sampled four-phonon processes, after a fit of force constants to given forces (48 atoms, 125 three-phonon q-points): 5.8 min on 16 vCPUs (AMD EPYC).", "Together these used 9.7 vCPU-hours."]}}